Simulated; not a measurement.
{"formula": "Hf2RuGa3", "space_group": "P6_3/mmc", "property": "electric field gradients and quadrupole couplings", "method": {"name": "r²SCAN", "program": "dft", "known_error": "In our tests on 74 crystals, none a known magnet or with a U, 83 quadrupole couplings lay typically 10% from the measured ones, but small ones can be far off, and in four salts with nearly degenerate d orbitals Fe's Mössbauer splittings were mostly 1.6 to 3 times too large."}, "notes": ["The gradients are for atoms at rest. Vzz is the tensor's principal value of largest size. A coupling is the size of eQVzz/h, for the isotope's tabulated quadrupole moment Q (Stone, IAEA, INDC(NDS)-0833, 2021).", "Spin–orbit coupling is left out, which can move the gradients at and beside Hf. In our tests it moved some heavy elements' by next to nothing, and Bi's in Bi₂Se₃ by over half.", "The gradients are those of the magnetic state, whose order, uneven filling of the orbitals or slight distortion can give a site a gradient or an asymmetry that the structure's symmetry forbids. Where it makes a site's atoms differ, the largest is given. An NQR line leaves out the hyperfine field of that order, which would split it."], "caution": "Some of these results are doubtful; see the notes after them.", "structure": {"cell": {"a": 5.194, "c": 8.38}, "sites": [["Hf", "4f", "1/3", "2/3", 0.0566], ["Ru", "2a", 0, 0, 0], ["Ga", "6h", 0.8312, 0.6624, 0.25]], "relaxed_in": "r²SCAN", "starting_structure": "a guess, made by putting other elements into another crystal's structure, and relaxing or resizing it with learned potentials"}, "values": {"sites": {"Hf": {"Vzz_1e21_V_per_m2": 7.07, "asymmetry": 0.0, "isotope": "177Hf", "quadrupole_coupling_size_MHz": 576, "highest_NQR_line_MHz": 123}, "Ru": {"Vzz_1e21_V_per_m2": 4.68, "asymmetry": 0.0, "isotope": "101Ru", "quadrupole_coupling_size_MHz": 52.1, "highest_NQR_line_MHz": 15.6}, "Ga": {"Vzz_1e21_V_per_m2": -7.42, "asymmetry": 0.21, "Vzz_axis": "along c", "isotope": "69Ga", "quadrupole_coupling_size_MHz": 30.7, "highest_NQR_line_MHz": 15.4}}}, "ground_state": {"method": "r²SCAN", "program": "dft", "energy_above_hull_meV_per_atom": 25, "magnetic_order": "ferromagnetic", "kind_of_order_is_decided_in_this_method": false}, "notes_on_the_results": {"notes": ["By Löwdin's projections, Ga's p orbital along the axis of Vzz holds 0.94 electrons, and the two across it 0.74 each on average. These counts move charge from anions to cations, so they compare only between sites with like neighbours, and to about 0.03 electron. In our tests an imbalance of under 0.2 electron followed the gradient poorly.", "At Hf and Ru, a coarser mesh of k-points may change the gradient by up to a quarter, or by 0.04 × 10²¹ V/m² where it is small.", "The remaining notes are on the crystal's structure and ground state.", "The magnetic order is undecided, since the lowest states are too close to rank with confidence. DFT often gives a metal weak moments that the real one lacks, so this one's may not be real."]}, "run_times": {"this_property": ["r²SCAN single point with electric field gradients, 2 runs (12 atoms, spin-polarised): 30 s (600 k-points) and 47 s (1,152 k-points) on 16 vCPUs (AMD EPYC).", "r²SCAN single point (12 atoms, 600 k-points, spin-polarised): 40 s on 16 vCPUs (AMD EPYC).", "Together these used 31 vCPU-minutes."]}}